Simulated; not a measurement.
{"formula": "Pb2VO2(SeO3)2Cl", "space_group": "P2_1", "property": "relaxed structure and ground state", "method": {"name": "vdW-DF-cx", "program": "VASP 6.6.1", "in_general": "The crystal is relaxed with density functional theory in VASP, a plane-wave PAW code, using vdW-DF-cx, a nonlocal van der Waals functional, with spin. DFT starts from a learned potential's guess (PET-MAD or PET-OMat) where that lies near the starting structure, and from the starting structure too where the guess goes far. A few collinear magnetic orders are tried wherever a moment survives, and the relaxation keeps the starting symmetry unless such an order lowers it. All this is at 0 K, for perfectly ordered crystals, without zero-point energy, spin–orbit coupling or a Hubbard U. VASP gives the energies, forces and stresses, and our own optimiser moves the atoms and the cell, with the stress corrected for the finite cutoff.", "caveats": ["Spin–orbit coupling, which is left out, may narrow or close this gap. In our tests on 186 insulators with lead, pooled over methods from PBE and r²SCAN to hybrids and G₀W₀, it took 0.3 eV off the gap in the median, and up to 1.4."]}, "values": {"volume_Å3_per_atom": 15.52, "density_g_per_cm3": 6.01, "formation_energy_eV_per_atom": -1.411, "band_gap_eV": 1.38, "least_direct_gap_eV": 1.45, "magnetic_order": "none"}, "structure": {"cell": {"a": 8.293, "b": 5.294, "c": 10.627, "beta": 111.36}, "sites": [["Pb", "2a", 0.1782, 0, 0.1875], ["Pb", "2a", 0.2944, 0.4631, 0.5076], ["V", "2a", 0.3511, 0.4874, 0.9426], ["Se", "2a", 0.1299, 0.9754, 0.8052], ["Se", "2a", 0.4941, 0.4576, 0.2735], ["Cl", "2a", 0.1208, 0.9499, 0.4513], ["O", "2a", 0.0863, 0.4216, 0.2588], ["O", "2a", 0.1301, 0.2536, 0.8912], ["O", "2a", 0.1859, 0.753, 0.9419], ["O", "2a", 0.3251, 0.3848, 0.1254], ["O", "2a", 0.334, 0.5372, 0.7858], ["O", "2a", 0.4219, 0.7218, 0.332], ["O", "2a", 0.4417, 0.2349, 0.3738], ["O", "2a", 0.4694, 0.1633, 0.9623]], "relaxed_in": "vdW-DF-cx", "starting_structure": "a measured one from the Crystallography Open Database", "before_relaxation": {"space_group": "P2_1", "cell": {"a": 8.333, "b": 5.317, "c": 10.71, "beta": 111.7}, "sites": [["Pb", "2a", 0.1767, 0, 0.1829], ["Pb", "2a", 0.2927, 0.458, 0.5025], ["V", "2a", 0.3467, 0.4774, 0.9432], ["Se", "2a", 0.125, 0.9668, 0.808], ["Se", "2a", 0.4919, 0.4532, 0.2748], ["Cl", "2a", 0.1195, 0.9442, 0.4466], ["O", "2a", 0.0885, 0.4186, 0.2591], ["O", "2a", 0.1312, 0.2324, 0.8981], ["O", "2a", 0.174, 0.7419, 0.9349], ["O", "2a", 0.3269, 0.3834, 0.1282], ["O", "2a", 0.3293, 0.5123, 0.7878], ["O", "2a", 0.424, 0.7131, 0.3324], ["O", "2a", 0.4433, 0.233, 0.3738], ["O", "2a", 0.4784, 0.1561, 0.9692]]}}, "measured": ["Measured at an unlisted temperature: a = 8.333 Å, b = 5.317 Å, c = 10.710 Å and β = 111.70° (Cao et al., Inorganic Chemistry, 2014; COD 4340646). The relaxed volume is 1.4% smaller. In the measured cell, the relaxed fractional coordinates put every atom within 0.11 Å of its measured place."], "notes_on_the_results": {"notes": ["Relaxed Pb₂VO₂(SeO₃)₂Cl: space group P2_1, 28 atoms in the primitive cell, 15.52 Å³ per atom, 6.01 g/cm³", "Neighbours: Pb1 has 6 O at 2.52 to 2.94 Å and 1 Cl at 3.02 Å [1 more O at 3.13 Å]. Pb2 has 6 O at 2.50 to 2.88 Å and 2 Cl at 2.91 and 3.03 Å [1 more Cl at 3.63 Å]. V has 6 O (2 at 1.64 to 1.73 and 4 at 1.95 to 2.11 Å, the nearest two 104° apart) [VO₆ octahedron, uneven bonds, angles 74 to 104°]. Se1 and Se2 have 3 O at 1.69 to 1.79 Å [SeO₃ trigonal pyramid]. Cl has 3 Pb (1 at 2.91, 1 at 3.02 and 1 at 3.03 Å). O1 has 1 Se at 1.69 Å and 2 Pb at 2.56 and 2.59 Å. O2 and O3 have 1 Se at 1.73 to 1.79 Å, 1 V at 1.96 to 2.11 Å (Se–O–V 117 to 118°) and 1 Pb at 2.72 to 2.94 Å. O4 has 1 Se at 1.73 Å, 1 V at 2.10 Å (Se–O–V 118°) and 1 Pb at 2.58 Å. O5 has 1 V at 1.64 Å and 1 Pb at 2.88 Å (V–O–Pb 163°). O6 and O7 have 1 Se at 1.72 to 1.75 Å and 3 Pb at 2.50 to 2.81 Å. O8 has 2 V at 1.73 and 1.95 Å (146° apart). The shortest V–V distance is 3.52 Å.", "DFT ends in this structure both from the starting structure and from a learned potential's guess.", "Formation energy: −1.411 eV per atom, from fcc Pb (space group Fm-3m), bcc V (space group Im-3m), trigonal Se (space group P3_121), Cl₂ molecules and O₂ molecules.", "Magnetism: no moments survive from a start with parallel spins.", "Band gap (vdW-DF-cx): 1.38 eV, indirect, from a point near k = (0, 0.39, 0.5) to Γ. The least direct gap is 1.45 eV, at the zone-boundary point k = (0, 0, 0.5). Spin–orbit coupling, which is left out, may narrow or close this gap. In our tests on 186 insulators with lead, pooled over methods from PBE and r²SCAN to hybrids and G₀W₀, it took 0.3 eV off the gap in the median, and up to 1.4. Here k is in the reciprocal axes of the conventional cell."]}, "run_times": {"this_calculation": ["The learned potential PET-OMat, first guess at the structure, which DFT may not use (28 atoms): 10 s on 4 vCPUs (Intel Xeon).", "VASP, vdW-DF-cx single point, 3 runs (28 atoms): from 1.8 min (12 k-points, spin-polarised, light settings) to 2.9 min (50 k-points) on 32 vCPUs (Intel Xeon), summing to 7.0 min.", "The learned potential PET-OMat, finite-difference Hessian to precondition DFT's relaxation, 2 runs (28 atoms): 13 to 16 s each on 4 vCPUs (AMD EPYC).", "VASP, vdW-DF-cx relaxation, 2 runs (28 atoms, 7 steps): 7.5 min (9 k-points) and 12 min (12 k-points) on 32 vCPUs.", "VASP, vdW-DF-cx single point with band energies (28 atoms, 24 k-points, bands at 87 k-points): 10 min on 32 vCPUs (Intel Xeon).", "Together these used 20 vCPU-hours."]}}